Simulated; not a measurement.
{"formula": "Th3Au3Pb4", "space_group": "I-43d", "property": "pair of antisites", "of": {"defect": "Au and Pb on each other's sites", "charge": 0}, "method": {"name": "r²SCAN supercell, relaxed in a fixed cell", "program": "dft", "known_error": "It wasn't checked against measurement; in our tests larger cells changed it by up to 0.52 eV, and may change it by more where the two atoms aren't neighbours or leave their sites."}, "notes": ["Two nearby atoms of unlike elements, from among Au, Pb and Th, were exchanged in a supercell of 60 atoms that repeats every 10.2 Å, and all atoms were relaxed in the fixed cell.", "The values leave out spin–orbit coupling."], "caution": "The crystal's structure or ground state is in some doubt; see the notes after the results.", "structure": {"cell": {"a": 10.202}, "sites": [["Th", "12a", 0.375, 0, 0.25], ["Au", "12b", 0.875, 0, 0.25], ["Pb", "16c", 0.0926, 0.0926, 0.0926]], "relaxed_in": "r²SCAN", "starting_structure": "a calculated one from the Alexandria database"}, "values": {"energy_to_exchange_two_nearby_atoms_eV": 1.22}, "ground_state": {"method": "r²SCAN", "program": "dft", "energy_above_hull_meV_per_atom": 0, "magnetic_order": "none"}, "notes_on_the_results": {"notes": ["The cheapest pair that stays exchanged is Au–Pb (2.90 Å), whose exchange takes 1.22 eV.", "The mean distance to the atoms that were nearest to each site goes from 3.01 to 3.14 Å with Pb on Au's site (4 Th, 1 Au and 3 Pb, which end at 2.90 to 3.34 Å) and from 2.90 to 2.83 Å with Au on Pb's site (1 Pb and 2 Au). The only distance that shortens by 0.4 Å or more, to under 3.6 Å, is Au–Th, from 3.64 to 3.22 Å.", "A learned potential (PET-OMat) gave DFT its first guesses, and found no other low minimum by pushing the atoms around this pair, leaving aside any in which it goes back. Also relaxed: Pb–Th (3.43 Å), 1.47 eV higher; Au–Th (5.70 Å) from a pushed guess, 4.93 eV higher. Part of that comparison is only on the relaxation's coarser k-points. Au–Th (3.12 Å) and Au–Th (5.10 Å) don't count, since on relaxing one of the two atoms goes back to its own site. A further pair was relaxed only with that potential, which puts Pb–Th (3.64 Å) higher, though it can misrank them.", "The remaining notes are on the crystal's structure and ground state.", "Spin–orbit coupling takes the ground state's density of states at the Fermi level from 0.79 to 0.53 per eV per atom. So large a change may come from a sharp peak, and is then unreliable."]}, "run_times": {"this_property": ["The learned potential PET-OMat, relaxations of a supercell with an antisite pair, 2 runs (60 atoms): 33 s (4 defect positions) and 68 s (2 defect positions) on 16 vCPUs (AMD EPYC).", "r²SCAN relaxation in a fixed cell, 7 runs (60 atoms, 9 k-points): from 49 s (5 steps) to 9.1 min (15 steps) on 16 vCPUs, summing to 27 min.", "r²SCAN single point, 3 runs: from 65 s (20 atoms, 300 k-points) to 14 min (60 atoms, 100 k-points) on 16 vCPUs (Intel Xeon), summing to 22 min.", "r²SCAN single point (20 atoms, 3×3×3 k-mesh): 14 s on 4 vCPUs (Intel Xeon).", "Together these used 14 vCPU-hours.", "Its runs, timed or not, include those on the perfect crystal."]}}